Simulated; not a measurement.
{"formula": "NaMn(CO3)2", "space_group": "P-1", "property": "altermagnetism and spin splitting", "method": {"name": "r²SCAN+U (U = 1.7 eV on Mn)", "program": "dft", "known_error": "Its classing of a given order agreed with a second analysis for all 137 antiferromagnets in our tests, so it is as sure as the calculated order and structure."}, "notes": ["The remaining notes are on the crystal's structure and ground state.", "In our tests on oxides, the gap in r²SCAN with a U missed measured ones by 0.5 eV on average, and was about as often too wide as too narrow.", "r²SCAN+U can choose the wrong magnetic order, or give one to a crystal that really has none."], "values": {"is_altermagnet": false, "largest_spin_moment_within_a_sphere_μB": 3.43}, "structure": {"cell": {"a": 4.626, "b": 4.785, "c": 5.907, "alpha": 91.31, "beta": 111.52, "gamma": 118.05}, "sites": [["Na", "1a", 0, 0, 0], ["Mn", "1g", 0, 0.5, 0.5], ["C", "2i", 0.4832, 0.2518, 0.7162], ["O", "2i", 0.223, 0.2888, 0.7173], ["O", "2i", 0.2378, 0.4968, 0.2889], ["O", "2i", 0.4672, 0.9839, 0.7325]], "relaxed_in": "r²SCAN+U (U = 1.7 eV on Mn)", "starting_structure": "a calculated one, made by putting other elements into a structure from the Materials Project or the Crystallography Open Database and relaxing it with the learned potential PET-OMat"}, "ground_state": {"method": "r²SCAN+U", "program": "dft", "energy_above_hull_meV_per_atom": 0, "magnetic_order": "antiferromagnetic"}, "notes_on_the_results": {"notes": ["In the calculated order, spins are parallel out to 4.63 Å, and opposed in all of the Mn–Mn pairs at 4.78 Å and in all at 4.85 Å. The real crystal's pattern can be another.", "It isn't an altermagnet, since a translation takes one spin's atoms to the other's, which makes the two spins' bands the same at every k-point. None of the orders that were searched is one."]}}